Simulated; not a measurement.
{"formula": "Zr2TiNi2Pd2As4", "space_group": "Pm", "property": "relaxed structure and formation energy", "method": {"name": "r²SCAN", "program": "dft", "known_error": "On compounds other than oxides and halides in our tests, it missed measured formation enthalpies by 0.06 eV per atom and volumes by 1.6% on average. Its competing phases and elements may have used any of our builds. Put on one zero, their energies agreed within 0.13 meV per atom in nine of ten, but about one magnetic run in fifty ended in another state."}, "notes": ["A learned potential took the relaxation's first steps, and DFT finished it. No distortion of lower symmetry was looked for, except any that an order of spins or orbitals brings, so the crystal may be unstable against one.", "The hull is built from a list of measured and predicted phases of these elements, in the same method. Most of those were relaxed by a learned potential and then loosely by DFT, which in a few left the potential's cell as it was.", "In our tests the cohesive energies of 22 transition metals missed by 0.4 eV per atom on average, and a compound carries its elements' errors in proportion.", "The states at the Fermi level are averaged over about 0.1 eV.", "A label such as Zr1 counts that element's sites, in the structure's order.", "The formation energy is relative to ω-Zr (lower in r²SCAN than its usual form), ω-Ti (lower in r²SCAN than its usual form), ferromagnetic fcc Ni, fcc Pd (ferromagnetic in r²SCAN, unlike the real metal; the moments lower that metal by about 10 meV per Pd atom) and black As (not its usual form).", "Our list of phases has no other structure of this formula, so none was compared."], "structure": {"cell": {"a": 6.47, "b": 3.849, "c": 7.345, "beta": 90.63}, "sites": [["Zr", "1a", 0, 0, 0], ["Zr", "1b", 0.4507, 0.5, 0.5197], ["Ti", "1a", 0.5095, 0, 0.146], ["Ni", "1a", 0.1183, 0, 0.376], ["Ni", "1a", 0.5961, 0, 0.7744], ["Pd", "1b", 0.3327, 0.5, 0.8915], ["Pd", "1b", 0.8246, 0.5, 0.2661], ["As", "1a", 0.2007, 0, 0.6867], ["As", "1a", 0.7401, 0, 0.4676], ["As", "1b", 0.2245, 0.5, 0.2125], ["As", "1b", 0.7207, 0.5, 0.9261]], "relaxed_in": "r²SCAN", "before_relaxation": {"source": "a calculated one from the Open Quantum Materials Database", "space_group": "Pm", "cell": {"a": 6.459, "b": 3.864, "c": 7.425, "beta": 90.42}, "sites": [["Zr", "1a", 0, 0, 0], ["Zr", "1b", 0.4469, 0.5, 0.5144], ["Ti", "1a", 0.5093, 0, 0.1428], ["Ni", "1a", 0.1169, 0, 0.3746], ["Ni", "1a", 0.5969, 0, 0.7694], ["Pd", "1b", 0.3321, 0.5, 0.886], ["Pd", "1b", 0.8219, 0.5, 0.2626], ["As", "1a", 0.1939, 0, 0.6844], ["As", "1a", 0.7404, 0, 0.4646], ["As", "1b", 0.2245, 0.5, 0.2073], ["As", "1b", 0.7216, 0.5, 0.9221]]}}, "values": {"formation_energy_eV_per_atom": -0.821, "energy_above_hull_meV_per_atom": 50, "cohesive_energy_eV_per_atom": 4.92, "band_gap_eV": 0.0, "states_at_fermi_level_per_eV_per_atom": 0.21, "unenhanced_sommerfeld_coefficient_mJ_per_K2_per_mol_of_atoms": 0.5, "density_g_per_cm3": 7.81, "volume_Å3_per_atom": 16.63, "magnetic_order": "none", "dimensions_of_bonding": 3, "is_polar": true, "nearest_neighbours_Å": {"Ni–As": 2.34, "Pd–As": 2.47, "Zr–As": 2.65, "Ti–As": 2.71}, "neighbours": {"Zr1": "5 As (1 at 2.65, 2 at 2.69 and 2 at 2.86 Å), 2 Ni at 2.86 and 3.08 Å, 4 Pd (2 at 2.98 and 2 at 3.00 Å) and 2 Ti at 3.36 and 3.46 Å", "Zr2": "5 As (1 at 2.68, 2 at 2.71 and 2 at 2.81 Å), 4 Ni (2 at 2.84 and 2 at 3.06 Å), 2 Pd at 2.84 and 3.07 Å and 2 Ti at 3.38 Å [1 more As at 3.44 Å]", "Ti": "5 As (2 at 2.71, 1 at 2.78 and 2 at 2.87 Å), 2 Ni at 2.79 and 3.06 Å, 4 Pd (2 at 2.91 and 2 at 2.93 Å) and 4 Zr (1 at 3.36, 2 at 3.38 and 1 at 3.46 Å)", "Ni1": "4 As (1 at 2.34, 2 at 2.37 and 1 at 2.55 Å), 2 Pd at 2.82 Å, 3 Zr (1 at 2.86 and 2 at 3.06 Å) and 1 Ti at 3.06 Å", "Ni2": "4 As (2 at 2.36, 1 at 2.45 and 1 at 2.63 Å), 2 Pd at 2.72 Å, 1 Ti at 2.79 Å and 3 Zr (2 at 2.84 and 1 at 3.08 Å) [NiAs₄ tetrahedron, uneven bonds, angles 99 to 116°]", "Pd1 and Pd2": "4 As at 2.47 to 2.62 Å, 2 Ni at 2.72 to 2.82 Å, 3 Zr at 2.84 to 3.07 Å and 2 Ti at 2.91 to 2.93 Å [PdAs₄ tetrahedron, angles 96 to 121°]", "As1": "2 Ni at 2.34 and 2.63 Å, 2 Pd at 2.58 Å and 3 Zr (1 at 2.65 and 2 at 2.81 Å)", "As2": "2 Ni at 2.45 and 2.55 Å, 2 Pd at 2.49 Å, 2 Zr at 2.71 Å and 1 Ti at 2.78 Å", "As3": "2 Ni at 2.37 Å, 2 Pd at 2.47 and 2.62 Å, 3 Zr (1 at 2.68 and 2 at 2.86 Å) and 2 Ti at 2.71 Å", "As4": "2 Ni at 2.36 Å, 2 Pd at 2.52 and 2.58 Å, 2 Zr at 2.69 Å and 2 Ti at 2.87 Å"}, "shortest_distances_of_other_pairs_Å": {"Zr–Zr": 3.85, "Ti–Ti": 3.85, "Ni–Ni": 3.85, "Pd–Pd": 3.85}, "lowest_mixture_of_other_formulas": [{"formula": "Zr3Pd4As4", "space_group": "Pm", "share_of_atoms": 0.485, "formation_energy_eV_per_atom": -0.934, "structure_is_from": "OQMD"}, {"formula": "Ti3Ni4As4", "space_group": "Pm", "share_of_atoms": 0.333, "formation_energy_eV_per_atom": -0.76, "structure_is_from": "OQMD"}, {"formula": "Zr2Ni3As3", "space_group": "Pnma", "share_of_atoms": 0.147, "formation_energy_eV_per_atom": -0.861, "structure_is_from": "OQMD"}, {"formula": "Zr2NiAs2", "space_group": "P6_3/mmc", "share_of_atoms": 0.028, "formation_energy_eV_per_atom": -1.142, "structure_is_from": "the Materials Project"}, {"formula": "ZrPd3", "space_group": "P6_3/mmc", "share_of_atoms": 0.007, "formation_energy_eV_per_atom": -0.847, "structure_is_from": "the Materials Project"}], "energy_above_that_mixture_meV_per_atom": 50}, "notes_on_the_results": {"notes": ["Through its 5 As, Zr1 shares edges with 2 Zr, 2 Ti, 2 Ni and 4 Pd, and corners with 4 Zr (Zr–As–Zr 132 to 137°), 4 Ti, 6 Ni and 2 Pd. Through its 5 As, Zr2 shares edges with 2 Zr, 2 Ti, 4 Ni and 2 Pd, and corners with 4 Zr (Zr–As–Zr 132 to 137°), 2 Ni and 6 Pd. Through its 5 As, Ti shares edges with 4 Zr, 2 Ti, 2 Ni and 4 Pd, and corners with 4 Zr, 6 Ni and 2 Pd. Through its 4 As, Ni1 shares edges with 3 Zr, 1 Ti and 2 Pd, and corners with 5 Zr, 3 Ti, 4 Ni (Ni–As–Ni 108 to 128°) and 4 Pd. Through its 4 As, Ni2 shares edges with 3 Zr, 1 Ti and 2 Pd, and corners with 3 Zr, 3 Ti, 4 Ni (Ni–As–Ni 109 to 128°) and 4 Pd. Through its 4 As, Pd1 shares edges with 3 Zr, 2 Ti and 2 Ni, and corners with 5 Zr, 4 Ni and 4 Pd (Pd–As–Pd 96 to 116°). Through its 4 As, Pd2 shares edges with 3 Zr, 2 Ti and 2 Ni, and corners with 3 Zr, 2 Ti, 4 Ni and 4 Pd (Pd–As–Pd 101 to 116°).", "No lower state came from starting with parallel or opposed spins. The first, coarse run had moments, which died in the relaxation.", "It has no gap, as the valence and conduction bands overlap, by at least 0.23 eV."]}, "run_times": {"relaxation_and_ground_state": ["The learned potential PET-OMat, first guess at the structure, which DFT may not use (11 atoms): 24 s on 4 vCPUs (Intel Xeon).", "r²SCAN single point, 3 runs (11 atoms): from 41 s (54 k-points, spin-polarised) to 68 s (192 k-points, light settings) on 4 vCPUs (Intel Xeon), summing to 2.5 min.", "r²SCAN single point, 8 runs: from 22 s (11 atoms, 192 k-points, spin-polarised, light settings) to 84 s (22 atoms, 96 k-points, spin-polarised, light settings) on 16 vCPUs, summing to 5.3 min.", "r²SCAN relaxation, 2 runs (11 atoms, 210 k-points, spin-polarised, 6 steps): 85 s to 1.8 min each on 16 vCPUs (Intel Xeon).", "r²SCAN single point with band energies, 2 runs (11 atoms, 240 k-points): 41 s (bands at 334 k-points) and 2.2 min (bands at 1,110 k-points) on 16 vCPUs (Intel Xeon).", "r²SCAN single point with band energies (11 atoms, 240 k-points, bands at 19 k-points): 99 s on 4 vCPUs (Intel Xeon).", "Together these used 3.3 vCPU-hours."]}}